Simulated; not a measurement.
{"conductor": "NiAl (CsCl type)", "boundary": "Σ9 (221)[1-10] symmetric tilt boundary", "disorientation_deg": 38.9, "guest": "Al in place of Ni", "series": ["The resistance that guests add to the Σ9 (221)[1-10] symmetric tilt boundary of NiAl (CsCl type)", "The resistance that Al adds to conductors' grain boundaries"], "method": "Landauer transmission at zero bias between two semi-infinite perfect crystals, from plane-wave PAW DFT in our DFT code, in r²SCAN, PBEsol and LAK (the meta-GGA of Lebeda, Aschebrock and Kümmel), all on one structure. The junction's potential comes from a slab of 102 atoms, with about 15 Å or more of each crystal, k-points that span 38 Å or more, a Gaussian smearing of 0.1 eV and no search for lower electronic states. Each crystal's potential comes from a bulk run of its own. The plane waves fade out smoothly around 480 eV in r²SCAN, 360 eV in PBEsol and 570 eV in LAK. The conductance per area, G, is averaged over the electrons' energies at 300 K, with the atoms at rest, and is summed over 586 inequivalent k-points in r²SCAN, which the program refined. With G₁ and G₂ the perfect crystals' ballistic conductances, the specific resistance is 1/G − (1/G₁ + 1/G₂)/2, a formula that takes the arriving electrons' directions to be randomised. 1 fΩ m² is 10⁻¹⁵ Ω m². Those sizes and methods are of the cell with 4.06 guests per nm². The clean boundary has the same cutoffs, in its own repeat.", "structure_found_by": "The clean boundary is flat, ordered and at 0 K. 5,180 trials on interatomic potentials, ranked by the learned potential PET-MAD, proposed its forms, at the crystal's own composition. r²SCAN relaxed the best in a periodic bicrystal, whose boundaries are about 14 Å apart, and this is the lowest that ended soundly, or the simplest that ties with it. It was then set between two perfect crystals at r²SCAN's lattice, which were held at the offset of that bicrystal's grains, and r²SCAN relaxed the 20 Å between them again, in a slab with about 7 Å or more of each. At 1.35 guests per nm², a learned potential proposed the guest's sites, r²SCAN relaxed 6 of them, and the lowest sound one was taken. Each denser cell starts from that site in a smaller repeat, with no new search, so it needn't be the lowest form at its coverage, and whether it would form wasn't calculated. Every cell was relaxed as a bicrystal with guests at one of its two boundaries, whose grains could part and slide, and then between perfect crystals as the clean one was. The guests are an ordered array, and not a random one. The dilute guest had no moment over 0.1 μB, so no cell has spin.", "tests": "On 15 ordered grain boundaries in 11 conductors, 25 Å of each crystal in the slab changed the resistance by at most 0.5%. Relaxing a region about 10 Å thicker around each of those boundaries changed its resistance by at most 2%. As a second code, SIESTA with TBtrans repeated 200 of our smaller ordered boundaries in PBEsol, on the same structures and by the same formula. Of those, 95 had a guest, and 183 were drawn at random. It gave no result on 2 more. Our DFT code's whole resistance differed from SIESTA's by a median 1.3%, and by at most 20%. In seven null tests, in which the guest was the host's own atom in a shaken supercell, the resistance came within 1.5% of the clean boundary's, and our margin for a real change is twice that. Without the refined run, what the guests add in the main method moved by a median 0.2% of the clean boundary's resistance, and by at most 3%, in 51 cells of 19 cases. A null test at copper's coherent twin was then 3.6% off, so without that run the margin is 7% at a boundary that reflects under a tenth.", "lab_check": "We found no usable measurement of what a known amount of an impurity adds to a boundary's resistance. On elemental metals' clean boundaries this method missed its lab check, as in earlier studies, since real polycrystals resisted up to several times as much.", "doubts": ["Some of these results are doubtful; see the notes after them."], "the_dilute_site": {"about": "In r²SCAN, PBEsol and RPBE, on r²SCAN's structures, scaled to each method's lattice, at a fixed length and at 0 K. A negative energy favours the boundary over the guest's lowest such site in the bulk. In 20 tests, twice the area moved such an energy by about 0.04 eV on average (3 to 6% of the mean size), and by 0.2 eV at most. The lab check above isn't of these energies.", "sort": "in place of Ni", "distance_from_the_boundary's_plane_A": 1.5, "segregation_energy_eV": {"r²SCAN": -1.22, "PBEsol": -1.19, "RPBE": -1.12}}, "by_coverage": [{"guests_per_nm2": 1.35, "guests'_spacing_along_their_rows_and_between_those_A": [8.6, 8.6], "doubts": ["Some of these results are doubtful; see the notes after them."], "results": {"r²SCAN": {"specific_resistance_fOhm_m2": 1.08, "conductance_per_fOhm_m2": 0.4952, "perfect_crystal's_ballistic_conductance_per_fOhm_m2": 1.06, "percent_of_channels_reflected": 53.3, "program's_estimate_of_the_k_sum's_error_in_the_conductance_percent": 0.7}, "PBEsol": {"specific_resistance_fOhm_m2": 1.03, "conductance_per_fOhm_m2": 0.5086, "perfect_crystal's_ballistic_conductance_per_fOhm_m2": 1.06, "percent_of_channels_reflected": 52.2, "program's_estimate_of_the_k_sum's_error_in_the_conductance_percent": 0.6}, "LAK": {"specific_resistance_fOhm_m2": 1.13, "conductance_per_fOhm_m2": 0.4815, "perfect_crystal's_ballistic_conductance_per_fOhm_m2": 1.06, "percent_of_channels_reflected": 54.5, "program's_estimate_of_the_k_sum's_error_in_the_conductance_percent": 0.7}}, "clean_boundary's_specific_resistance_fOhm_m2": {"r²SCAN": 1.11, "PBEsol": 1.06, "LAK": 1.18}, "added_resistance_fOhm_m2": {"r²SCAN": -0.04, "PBEsol": -0.04, "LAK": -0.05}, "added_as_percent_of_the_clean": {"r²SCAN": -4, "PBEsol": -3, "LAK": -4}, "agreement": "All 3 methods with a value have it lower the resistance, by 3% to 4%.", "in_r²SCAN": {"guest's_neighbours_within_1.25_times_its_shortest_bonds_A": {"Ni": [2.33, 2.4, 2.49, 2.49, 2.75], "Al": [2.56, 2.56, 2.57, 2.71, 2.71, 2.8, 2.82]}, "widening_over_the_clean_boundary_A": 0.06, "grains'_slide_from_the_start_A": 0.02, "largest_change_in_a_distance_under_3.5_A_from_the_start_A": 0.01, "guest's_Bader_charge_e": "left out, as the program doubted its basins"}, "notes_on_the_results": {"doubts": ["In r²SCAN and PBEsol and LAK this cell or the clean one lacks the second, refined self-consistent run, so their difference is less sure."]}}, {"guests_per_nm2": 4.06, "guests'_spacing_along_their_rows_and_between_those_A": [4.0, 6.1], "doubts": ["Some of these results are doubtful; see the notes after them."], "results": {"r²SCAN": {"specific_resistance_fOhm_m2": 1.06, "conductance_per_fOhm_m2": 0.4999, "perfect_crystal's_ballistic_conductance_per_fOhm_m2": 1.06, "percent_of_channels_reflected": 52.8, "program's_estimate_of_the_k_sum's_error_in_the_conductance_percent": 0.8}, "PBEsol": {"specific_resistance_fOhm_m2": 1.01, "conductance_per_fOhm_m2": 0.5126, "perfect_crystal's_ballistic_conductance_per_fOhm_m2": 1.06, "percent_of_channels_reflected": 51.8, "program's_estimate_of_the_k_sum's_error_in_the_conductance_percent": 0.8}, "LAK": {"specific_resistance_fOhm_m2": 1.09, "conductance_per_fOhm_m2": 0.4908, "perfect_crystal's_ballistic_conductance_per_fOhm_m2": 1.06, "percent_of_channels_reflected": 53.6, "program's_estimate_of_the_k_sum's_error_in_the_conductance_percent": 0.7}}, "clean_boundary's_specific_resistance_fOhm_m2": {"r²SCAN": 1.11, "PBEsol": 1.06, "LAK": 1.18}, "added_resistance_fOhm_m2": {"r²SCAN": -0.06, "PBEsol": -0.05, "LAK": -0.09}, "added_as_percent_of_the_clean": {"r²SCAN": -5, "PBEsol": -5, "LAK": -7}, "agreement": "All 3 methods with a value have it lower the resistance, by 5% to 7%.", "in_r²SCAN": {"guest's_neighbours_within_1.25_times_its_shortest_bonds_A": {"Ni": [2.33, 2.41, 2.5, 2.5], "Al": [2.57, 2.57, 2.62, 2.7, 2.7, 2.78, 2.87]}, "widening_over_the_clean_boundary_A": 0.23, "grains'_slide_from_the_start_A": 0.01, "largest_change_in_a_distance_under_3.5_A_from_the_start_A": 0.25, "guest's_Bader_charge_e": "left out, as the program doubted its basins"}, "notes_on_the_results": {"doubts": ["In r²SCAN and PBEsol and LAK this cell or the clean one lacks the second, refined self-consistent run, so their difference is less sure."]}}], "the_boundary": {"about": "In r²SCAN, for the clean boundary in the periodic bicrystal. A bond joins unlike atoms within 3.1 Å. An atom is disturbed if its neighbours lie, as a root mean square, over a tenth of the shortest bond from their places in either grain.", "lattice_constants_A": [2.864, 2.864, 2.864], "energy_J_m2": 1.198, "excess_volume_A3_per_A2": 0.5, "repeat's_area_A2": 24.6, "the_boundary's_plane_is": "no mirror or glide plane", "disturbed_atoms_per_nm2": 61.0, "net_bonds_missing_per_nm2": 24.4, "shortest_distances_A": {"bicrystal": {"Al–Al": 2.65, "Al–Ni": 2.34, "Ni–Ni": 2.4}, "bulk": {"Al–Al": 2.86, "Al–Ni": 2.48, "Ni–Ni": 2.86}}}, "structure_at_4.06_guests_per_nm2": {"guest's_place_among_the_atoms_between_counted_from_0": 16, "repeat_in_the_plane_A": [[4.05, 0.0, 0.0], [2.025, 6.075, 0.0]], "lower_crystal": {"fills_the_heights_below_A": 4.268, "vectors_A": [[4.05, 0.0, 0.0], [-2.025, 6.075, 0.0], [0.0, -2.7, 0.9546]], "atoms_A": [["Ni", 2.025, 4.874, 4.507], ["Al", 2.025, 4.199, 6.893]]}, "atoms_between_A": [["Ni", 2.025, 4.879, 4.512], ["Al", 4.05, 3.531, 4.987], ["Ni", 2.025, 2.178, 5.443], ["Al", 4.05, 0.831, 5.937], ["Ni", 4.05, 5.554, 6.425], ["Al", 2.025, 4.199, 6.899], ["Ni", 4.05, 2.857, 7.372], ["Al", 2.025, 1.522, 7.825], ["Ni", 4.05, 0.156, 8.316], ["Al", 4.05, 4.857, 8.798], ["Ni", 2.025, 3.531, 9.326], ["Al", 4.05, 2.16, 9.788], ["Ni", 2.025, 0.814, 10.127], ["Al", 2.025, 5.565, 10.724], ["Ni", 4.05, 4.161, 11.204], ["Al", 2.025, 2.888, 11.695], ["Al", 2.025, 0.191, 12.374], ["Ni", 4.05, 1.66, 12.417], ["Al", 4.05, 3.756, 13.772], ["Al", 2.025, 5.802, 13.894], ["Al", 2.025, 1.868, 14.385], ["Ni", 4.05, 5.679, 15.317], ["Ni", 2.025, 4.008, 15.347], ["Al", 4.05, 0.474, 16.373], ["Ni", 2.025, 1.878, 16.801], ["Al", 4.05, 3.363, 16.811], ["Ni", 2.025, 4.486, 17.751], ["Al", 4.05, 5.897, 18.091], ["Ni", 4.05, 1.28, 18.596], ["Al", 2.025, 2.556, 19.111], ["Ni", 4.05, 3.916, 19.53], ["Al", 2.025, 5.291, 20.022], ["Ni", 2.025, 0.553, 20.499], ["Al", 4.05, 1.9, 20.99], ["Ni", 2.025, 3.268, 21.465], ["Al", 4.05, 4.606, 21.926], ["Ni", 2.025, 5.943, 22.421], ["Al", 2.025, 1.227, 22.886], ["Ni", 4.05, 2.578, 23.362], ["Al", 2.025, 3.924, 23.85]], "upper_crystal": {"fills_the_heights_above_A": 24.082, "vectors_A": [[-4.05, 0.0, 0.0], [2.025, -6.075, 0.0], [0.0, 2.7, 0.9546]], "atoms_A": [["Ni", 4.049, 1.227, 18.593], ["Al", 4.049, 1.902, 20.979]]}}, "notes_on_the_results": {"doubts": ["Few or none of the search's random starts led straight to this form, so a lower one may well exist."]}, "run_times": ["r²SCAN relaxation between two leads, in our DFT code (70 atoms): 10 s on one H200.", "r²SCAN relaxation of a bicrystal and its third vector, in our DFT code, 2 runs (168 atoms): 56 to 172 s each on 32 vCPUs (AMD EPYC 9755).", "r²SCAN relaxation between two leads, in our DFT code, 2 runs (70 to 210 atoms): 89 to 677 s each on 32 vCPUs (Intel Xeon).", "r²SCAN transmission in our DFT code (306 atoms): 294 s on one H100.", "PBEsol transmission in our DFT code (306 atoms): 291 s on one H100.", "LAK transmission in our DFT code (306 atoms): 677 s on one H100.", "r²SCAN transmission in our DFT code, 2 runs (102 atoms): 524 to 1,048 s each on 32 vCPUs (AMD EPYC 9755, Intel Xeon).", "PBEsol transmission in our DFT code, 2 runs (102 atoms): 582 to 841 s each on 32 vCPUs (AMD EPYC 9755, Intel Xeon).", "LAK transmission in our DFT code, 2 runs (102 atoms): 718 to 1,700 s each on 32 vCPUs (Intel Xeon).", "r²SCAN relaxation of a bicrystal and its third vector, in our DFT code, 2 runs (56 atoms): 34 to 95 s each on 16 vCPUs (Intel Xeon 6975P-C)."]}